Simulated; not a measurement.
{"formula": "V2Zn", "space_group": "Fmmm", "property": "orbital make-up of the electronic states", "method": {"name": "r²SCAN, with Löwdin's projections of the states", "program": "our DFT code", "known_error": "In our tests on 61 crystals, our DFT code and VASP agreed within 0.05 eV on a centre and 1 point on a share nine times in ten, but another choice of orbitals often changes a share by 10 to 60% of itself, and typically moves a centre by 0.1 eV, or by 0.3 for an early metal's d and 0.7 for a metal's p."}, "notes": ["Our DFT code projects the states on free atoms' orbitals, made orthogonal by Löwdin's method, and our own script averages over energy, so counts and shares are approximate.", "A shell's centre is the mean energy of the middle 80% of its filled states, over all its element's atoms, and its marks are the means around their 10% and 90% points. Its count includes its share of the bonds, so a formally empty shell has one too.", "In our tests against measurement (in arXiv:1505.05245 and arXiv:2007.11150), r²SCAN put the d states of Zn and Cd 1.6 to 3.2 eV too high.", "Energies are from the Fermi level, and states are counted down to −17 eV. A shell may have gaps between its marks, so its centre is a mean and needn't be a level. Weight in a distant band can pull a mark far out, and the centre too.", "Densities of states are of both spins, and are converged to about 5%, except beside narrow peaks and in dips. Those at the Fermi level are averaged over about 0.1 eV, so beside a steep edge they take in its tail.", "The rest of the states lies in shells that aren't named, such as most elements' outer s, or in no orbital, as between the atoms. Most metals' empty p shells aren't projected on, so their neighbours' counts and shares take in part of that weight."], "values": {"filled_shells": {"V 3d": {"electrons_per_atom": 4.1, "centre_eV": -1.56, "lower_mark_eV": -3.1, "upper_mark_eV": -0.4}, "Zn 3d": {"electrons_per_atom": 9.9, "centre_eV": -7.49, "lower_mark_eV": -8.0, "upper_mark_eV": -7.0}}, "states_at_the_fermi_level_per_eV_per_atom": 0.7, "mean_states_per_eV_per_atom_in_ranges_from_the_fermi_level": {"−1.5 to 0 eV": 1.14, "−0.3 to 0 eV": 0.78, "0 to 0.3 eV": 0.88, "0 to 1.5 eV": 0.76}, "shares_at_the_fermi_level_percent": {"V 3d": 80, "Zn 3d": 1, "the rest": 19}, "states_at_the_fermi_level_per_eV_per_atom_of_its_element": {"V 3d": 0.84, "Zn 3d": 0.019}}, "structure": {"cell": {"a": 3.181, "b": 3.97, "c": 12.708}, "sites": [["V", "8i", 0, 0, 0.3301], ["Zn", "4a", 0, 0, 0]], "relaxed_in": "r²SCAN", "starting_structure": "a calculated one from the Alexandria database"}, "ground_state": {"method": "r²SCAN", "program": "our DFT code", "energy_above_hull_meV_per_atom": 0, "magnetic_order": "none"}, "notes_on_the_results": {"notes": ["Within 1.5 eV of the Fermi level the density of states, per eV and atom and averaged over about 0.1 eV, is highest (1.69) at −1.25 eV. It stays above half of that from −1.88 to −0.23 eV, which reaches beyond those 1.5 eV. Within 1.5 eV of the Fermi level it is lowest (0.51) at +0.60 eV."]}, "run_times": {"this_property": ["Our DFT code, r²SCAN single point with density of states (3 atoms, 14×14×14 k-mesh, 27×27×27 k-mesh for the density of states): 17 s on 16 vCPUs (AMD EPYC)."]}}